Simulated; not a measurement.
{"material": "amorphous Ti₀.₈Zr₀.₂O₂ on Si₃Ge", "family": "amorphous insulators on silicon, germanium and other cubic channels", "design": {"channel": "Si3Ge", "host": "Ti", "guest": "Zr", "share": 0.2, "nitrogen": 0}, "what": "one periodic stack of amorphous Ti₀.₈Zr₀.₂O₂ and Si₃Ge(001), with two interfaces", "formula": "Ti32Zr8Ge24O96Si64", "method": "A stack is periodic, with two abrupt interfaces on Si₃Ge(001), and has no native oxide, interlayer, hydrogen or fixed charge. The insulator has just enough extra anions to take the electrons of the faces' cut bonds. The channel is an unstrained, ordered cell of eight atoms, and not a random alloy. The insulator was melted and quenched between the faces by the learned potential PET-MAD, with every mass set to 25 u, under restraints that keep the channel whole, its back bonds free of anions, the anions apart and the film unpolarised. Then r²SCAN relaxed it for up to about eight steps at one k-point, with the channel's inner planes held, and lined up the two sides by the potentials at their atoms. The insulator's edges are medians over 6 cells of the glass alone, which PET-MAD quenched and r²SCAN relaxed. They are from PBE0 with 1/ε∞ of exact exchange, in one snapshot of PET-MAD's zero-point and 300 K vibrations. The channel's edges are HSE06's at r²SCAN's lattice, with the valence edge raised as spin–orbit coupling raises r²SCAN's. The code is our DFT code, but for the channel's lattice and spin–orbit shift and the glass's ε∞, which are VASP's.", "check_against_measurements": {"summary": "This method failed its check, against internal photoemission from one group on 12 channels and photoemission from seven groups on silicon. Between channels, a change in the insulator's conduction edge over the channel's valence edge was 0.68 eV off (root mean square), where 0.5 was allowed and predicting no change gives 0.70. A change of insulator was 0.69 eV off for electrons, against 0.64, and 0.87 for holes, against 0.92. Without silica, both were about twice as far off as predicting no change. Against internal photoemission, the conduction edges of insulators other than silica lay 0.5 eV too low on silicon, on average, and 0.5 eV too high on germanium. Barriers for holes were 0.7 eV too high on average, and Al₂O₃'s and HfO₂'s on silicon 0.9 to 2.3 eV too high. Nine of the alloy channels weren't compared, SiGe among them. The channel's gap, which the barrier for electrons subtracts, is unchecked, as are the density, the permittivity and the bonds.", "properties": {}}, "caveats": ["The potential feels no long-range field, and it sets where the ions near the interface end up, and so the interface's dipole. Melting eight pairs again in r²SCAN moved their mean barriers by up to 0.7 eV, and the standard errors leave that out.", "A stack has a gap if r²SCAN gives it over 0.3 eV at its one k-point. The others are averaged in, and the mean is unsound if they are the majority.", "By our own rule, a cell is partly crystallised if its cations' strongest Bragg peak is over half a perfect crystal's. Glassy ones have 0.15 to 0.4 of it, and some lie between.", "The hybrid's gaps of these glasses can miss those of real films by about 2 eV either way. Silica's is 9.9 eV against a measured 8.9 (Afanas'ev and Stesmans, 2000)."], "against_photoemission": "This very pair wasn't compared. In the check's TiO₂ on Si, the barrier for holes is 1.13 eV above one group's measured value. This design may miss by another amount.", "this_stack": {"electron_barrier_ev": 0.168, "hole_barrier_ev": 3.698, "r2scan_gap_at_one_k_point_ev": 0.324}, "mean_of_all_stacks": {"electron_barrier_ev": 0.273, "hole_barrier_ev": 3.592, "percent_with_a_gap": 50.0}, "partly_crystallised": false, "strongest_bragg_peak_of_the_cations": 0.214, "mean_atom_of_the_channel_faces": {"bonds_to_insulator_anions": 2.062, "bonds_to_insulator_cations": 0.0, "bonds_along_the_face": 0.0, "share_with_under_four_bonds": 0.0}, "largest_force_left_ev_angstrom": 0.065, "quench_ps": 14.1, "structure_from_learned_potential": {"lattice_angstrom": [[10.99, 0.0, 0.0], [0.0, 10.99, 0.0], [0.0, 0.0, 31.013]], "sites_fractional": [["Si", 0.9798, 0.9864, 0.4461], ["Si", 0.2697, 0.2779, 0.4446], ["Si", 0.9747, 0.4885, 0.4433], ["Si", 0.2722, 0.7743, 0.4461], ["Si", 0.4799, 0.9771, 0.4459], ["Si", 0.7564, 0.2935, 0.4485], ["Si", 0.4805, 0.479, 0.4455], ["Si", 0.7797, 0.7723, 0.439], ["Ge", 0.1217, 0.3777, 0.4012], ["Si", 0.378, 0.1286, 0.4029], ["Ge", 0.1251, 0.878, 0.4017], ["Si", 0.3783, 0.6295, 0.4027], ["Ge", 0.6192, 0.3783, 0.398], ["Si", 0.8701, 0.1368, 0.4062], ["Ge", 0.6207, 0.8716, 0.4004], ["Si", 0.8813, 0.6291, 0.3962], ["Si", 0.9973, 0.2491, 0.3568], ["Ge", 0.2519, 0.0047, 0.3561], ["Si", 0.0058, 0.7532, 0.354], ["Ge", 0.251, 0.5048, 0.3562], ["Si", 0.4991, 0.2469, 0.355], ["Ge", 0.7505, 0.0063, 0.3574], ["Si", 0.4994, 0.747, 0.3551], ["Ge", 0.7502, 0.5037, 0.3538], ["Si", 0.1236, 0.1264, 0.3101], ["Si", 0.3764, 0.3736, 0.3101], ["Si", 0.1236, 0.6264, 0.3101], ["Si", 0.3764, 0.8736, 0.3101], ["Si", 0.6236, 0.1264, 0.3101], ["Si", 0.8764, 0.3736, 0.3101], ["Si", 0.6236, 0.6264, 0.3101], ["Si", 0.8764, 0.8736, 0.3101], ["Si", 0.9986, 0.0014, 0.2668], ["Si", 0.2514, 0.2486, 0.2668], ["Si", 0.9986, 0.5014, 0.2668], ["Si", 0.2514, 0.7486, 0.2668], ["Si", 0.4986, 0.0014, 0.2668], ["Si", 0.7514, 0.2486, 0.2668], ["Si", 0.4986, 0.5014, 0.2668], ["Si", 0.7514, 0.7486, 0.2668], ["Ge", 0.1236, 0.3736, 0.2225], ["Si", 0.3764, 0.1264, 0.2225], ["Ge", 0.1236, 0.8736, 0.2225], ["Si", 0.3764, 0.6264, 0.2225], ["Ge", 0.6236, 0.3736, 0.2225], ["Si", 0.8764, 0.1264, 0.2225], ["Ge", 0.6236, 0.8736, 0.2225], ["Si", 0.8764, 0.6264, 0.2225], ["Si", 0.9986, 0.2486, 0.1772], ["Ge", 0.2514, 0.0014, 0.1772], ["Si", 0.9986, 0.7486, 0.1772], ["Ge", 0.2514, 0.5014, 0.1772], ["Si", 0.4986, 0.2486, 0.1772], ["Ge", 0.7514, 0.0014, 0.1772], ["Si", 0.4986, 0.7486, 0.1772], ["Ge", 0.7514, 0.5014, 0.1772], ["Si", 0.1236, 0.1264, 0.1329], ["Si", 0.3764, 0.3736, 0.1329], ["Si", 0.1236, 0.6264, 0.1329], ["Si", 0.3764, 0.8736, 0.1329], ["Si", 0.6236, 0.1264, 0.1329], ["Si", 0.8764, 0.3736, 0.1329], ["Si", 0.6236, 0.6264, 0.1329], ["Si", 0.8764, 0.8736, 0.1329], ["Si", 0.001, 0.996, 0.0902], ["Si", 0.2522, 0.2448, 0.0874], ["Si", 0.002, 0.4984, 0.0871], ["Si", 0.251, 0.7492, 0.0884], ["Si", 0.499, 0.9987, 0.0874], ["Si", 0.7516, 0.2458, 0.0892], ["Si", 0.4967, 0.5023, 0.0918], ["Si", 0.756, 0.7452, 0.0894], ["Ge", 0.1084, 0.3534, 0.0415], ["Si", 0.3779, 0.1213, 0.0406], ["Ge", 0.1074, 0.8562, 0.0445], ["Si", 0.3779, 0.6209, 0.0454], ["Ge", 0.6152, 0.3704, 0.0497], ["Si", 0.8694, 0.1114, 0.046], ["Ge", 0.6165, 0.855, 0.0457], ["Si", 0.8866, 0.6325, 0.0427], ["Si", 0.9937, 0.2027, 0.9949], ["Ge", 0.2173, 0.0073, 0.0001], ["Si", 0.95, 0.7392, 0.9785], ["Ge", 0.2688, 0.4665, 0.0043], ["Si", 0.4995, 0.2607, 0.9985], ["Ge", 0.7631, 0.957, 0.0004], ["Si", 0.5166, 0.7157, 0.998], ["Ge", 0.7296, 0.5141, 0.0073], ["O", 0.5687, 0.472, 0.7036], ["O", 0.5503, 0.3926, 0.5768], ["O", 0.516, 0.1144, 0.8116], ["O", 0.1108, 0.1222, 0.9807], ["O", 0.0345, 0.0184, 0.4938], ["O", 0.8656, 0.7668, 0.7871], ["Ti", 0.7656, 0.3783, 0.8305], ["O", 0.3494, 0.5272, 0.7258], ["O", 0.8271, 0.2244, 0.811], ["O", 0.5099, 0.553, 0.8171], ["O", 0.234, 0.7645, 0.7118], ["Zr", 0.3635, 0.8585, 0.9087], ["O", 0.6784, 0.2984, 0.4936], ["O", 0.4807, 0.5848, 0.6297], ["O", 0.9071, 0.6355, 0.5747], ["O", 0.9504, 0.9779, 0.5899], ["O", 0.4753, 0.7204, 0.8722], ["O", 0.7054, 0.8195, 0.8648], ["O", 0.8268, 0.1406, 0.6456], ["Ti", 0.7354, 0.4794, 0.7006], ["O", 0.7195, 0.5804, 0.7521], ["Ti", 0.786, 0.7322, 0.541], ["O", 0.2179, 0.5066, 0.818], ["O", 0.8832, 0.6701, 0.9377], ["O", 0.7495, 0.7069, 0.4852], ["O", 0.7011, 0.8818, 0.727], ["O", 0.6951, 0.9532, 0.9477], ["O", 0.0718, 0.1964, 0.8163], ["O", 0.8957, 0.2255, 0.9568], ["O", 0.5984, 0.7541, 0.7918], ["Ti", 0.4038, 0.1168, 0.8594], ["O", 0.034, 0.547, 0.8833], ["Ti", 0.2855, 0.3699, 0.6958], ["O", 0.4999, 0.9826, 0.8879], ["Zr", 0.0718, 0.372, 0.8435], ["Ti", 0.5687, 0.8915, 0.6949], ["O", 0.2567, 0.0246, 0.7569], ["Ti", 0.4741, 0.1497, 0.6339], ["O", 0.252, 0.7155, 0.8835], ["O", 0.3447, 0.6885, 0.7844], ["Ti", 0.5984, 0.0107, 0.5453], ["Ti", 0.1496, 0.4211, 0.6121], ["O", 0.2747, 0.0011, 0.8603], ["O", 0.4004, 0.3236, 0.6479], ["Ti", 0.9355, 0.1384, 0.7766], ["O", 0.2391, 0.5139, 0.6522], ["Ti", 0.3087, 0.9237, 0.589], ["O", 0.8015, 0.3289, 0.7036], ["Ti", 0.4099, 0.124, 0.7601], ["O", 0.0083, 0.2138, 0.7334], ["Zr", 0.3409, 0.6588, 0.6685], ["O", 0.5183, 0.1247, 0.5801], ["Ti", 0.8491, 0.4991, 0.6], ["O", 0.3531, 0.7826, 0.6219], ["O", 0.6092, 0.2274, 0.9648], ["O", 0.5512, 0.0228, 0.4895], ["Ti", 0.0501, 0.9317, 0.547], ["O", 0.0055, 0.9865, 0.7921], ["O", 0.3081, 0.1757, 0.8112], ["O", 0.9127, 0.4592, 0.798], ["O", 0.2297, 0.4933, 0.9504], ["O", 0.39, 0.351, 0.9787], ["O", 0.4031, 0.229, 0.8995], ["Ti", 0.8922, 0.595, 0.7663], ["O", 0.4536, 0.8935, 0.5612], ["Ti", 0.0321, 0.8187, 0.8055], ["O", 0.1462, 0.5392, 0.5731], ["Zr", 0.5197, 0.5983, 0.7534], ["Ti", 0.7135, 0.1699, 0.6867], ["O", 0.2057, 0.2301, 0.4884], ["O", 0.1935, 0.8577, 0.7996], ["O", 0.3842, 0.4825, 0.8834], ["Ti", 0.3668, 0.6039, 0.8461], ["O", 0.1779, 0.3225, 0.8895], ["O", 0.9121, 0.5373, 0.7109], ["Ti", 0.6673, 0.1649, 0.7858], ["O", 0.5507, 0.5133, 0.49], ["O", 0.5704, 0.1736, 0.7368], ["O", 0.8976, 0.8751, 0.9852], ["O", 0.3729, 0.8795, 0.4596], ["Ti", 0.2081, 0.5742, 0.7652], ["O", 0.6091, 0.8107, 0.6443], ["Ti", 0.7436, 0.2556, 0.9291], ["O", 0.869, 0.3892, 0.4553], ["Zr", 0.5418, 0.7414, 0.5935], ["O", 0.6394, 0.3344, 0.7993], ["O", 0.7492, 0.5676, 0.8526], ["O", 0.6817, 0.8542, 0.5587], ["O", 0.3729, 0.38, 0.4571], ["O", 0.0604, 0.6615, 0.774], ["O", 0.9152, 0.3584, 0.8748], ["Ti", 0.6439, 0.4287, 0.5314], ["O", 0.7197, 0.0052, 0.8125], ["Ti", 0.3116, 0.8461, 0.753], ["O", 0.2156, 0.301, 0.5787], ["O", 0.6997, 0.3684, 0.8873], ["Ti", 0.0929, 0.6918, 0.9009], ["O", 0.7986, 0.4078, 0.5575], ["O", 0.3422, 0.2514, 0.7291], ["O", 0.7245, 0.5044, 0.6415], ["Ti", 0.1486, 0.1944, 0.5424], ["O", 0.5829, 0.0474, 0.6669], ["O", 0.2737, 0.9549, 0.9501], ["Zr", 0.8498, 0.5153, 0.9052], ["O", 0.1525, 0.3054, 0.6667], ["O", 0.617, 0.2692, 0.6508], ["O", 0.0181, 0.5509, 0.4876], ["Ti", 0.3132, 0.3719, 0.9171], ["Ti", 0.5384, 0.4197, 0.6353], ["O", 0.6671, 0.6205, 0.5623], ["O", 0.1645, 0.8214, 0.5687], ["O", 0.955, 0.8023, 0.5267], ["Ti", 0.7264, 0.8633, 0.7853], ["Ti", 0.6701, 0.9739, 0.8918], ["O", 0.2122, 0.7178, 0.4889], ["O", 0.3482, 0.036, 0.6313], ["O", 0.1996, 0.0412, 0.5592], ["O", 0.1403, 0.4419, 0.7344], ["O", 0.0886, 0.7393, 0.9583], ["Zr", 0.0857, 0.6627, 0.5322], ["O", 0.4514, 0.7792, 0.9576], ["O", 0.0212, 0.7987, 0.8623], ["O", 0.9898, 0.2075, 0.56], ["O", 0.6198, 0.618, 0.9827], ["O", 0.4494, 0.9525, 0.7374], ["Ti", 0.6229, 0.6856, 0.8466], ["Ti", 0.87, 0.1208, 0.5879], ["O", 0.9788, 0.4229, 0.6305], ["O", 0.8685, 0.8875, 0.45], ["O", 0.7896, 0.1136, 0.7406], ["O", 0.7317, 0.1275, 0.8918], ["Zr", 0.9999, 0.3639, 0.699], ["Ti", 0.1834, 0.0537, 0.8102], ["O", 0.7853, 0.4384, 0.96], ["O", 0.4763, 0.7361, 0.7106], ["O", 0.743, 0.0892, 0.5528]]}, "structure_after_r2scan": {"lattice_angstrom": [[10.99, 0.0, 0.0], [0.0, 10.99, 0.0], [0.0, 0.0, 31.013]], "sites_fractional": [["Si", 0.9814, 0.987, 0.4447], ["Si", 0.2731, 0.2815, 0.444], ["Si", 0.9735, 0.4897, 0.443], ["Si", 0.2768, 0.7772, 0.4441], ["Si", 0.4804, 0.9815, 0.4447], ["Si", 0.7633, 0.2878, 0.444], ["Si", 0.486, 0.4781, 0.4436], ["Si", 0.7802, 0.7751, 0.44], ["Ge", 0.1227, 0.38, 0.4015], ["Si", 0.378, 0.1312, 0.4026], ["Ge", 0.1257, 0.8777, 0.4012], ["Si", 0.3828, 0.6311, 0.4027], ["Ge", 0.6217, 0.3764, 0.3963], ["Si", 0.876, 0.1357, 0.4043], ["Ge", 0.6218, 0.8735, 0.4007], ["Si", 0.8802, 0.6311, 0.3972], ["Si", 0.0003, 0.2512, 0.3558], ["Ge", 0.2528, 0.0055, 0.3555], ["Si", 0.0052, 0.7528, 0.3538], ["Ge", 0.2532, 0.5063, 0.356], ["Si", 0.4989, 0.2467, 0.3539], ["Ge", 0.7526, 0.0063, 0.3566], ["Si", 0.5012, 0.7485, 0.3545], ["Ge", 0.7519, 0.5055, 0.3532], ["Si", 0.1236, 0.1264, 0.3101], ["Si", 0.3764, 0.3736, 0.3101], ["Si", 0.1236, 0.6264, 0.3101], ["Si", 0.3764, 0.8736, 0.3101], ["Si", 0.6236, 0.1264, 0.3101], ["Si", 0.8764, 0.3736, 0.3101], ["Si", 0.6236, 0.6264, 0.3101], ["Si", 0.8764, 0.8736, 0.3101], ["Si", 0.9986, 0.0014, 0.2668], ["Si", 0.2514, 0.2486, 0.2668], ["Si", 0.9986, 0.5014, 0.2668], ["Si", 0.2514, 0.7486, 0.2668], ["Si", 0.4986, 0.0014, 0.2668], ["Si", 0.7514, 0.2486, 0.2668], ["Si", 0.4986, 0.5014, 0.2668], ["Si", 0.7514, 0.7486, 0.2668], ["Ge", 0.1236, 0.3736, 0.2225], ["Si", 0.3764, 0.1264, 0.2225], ["Ge", 0.1236, 0.8736, 0.2225], ["Si", 0.3764, 0.6264, 0.2225], ["Ge", 0.6236, 0.3736, 0.2225], ["Si", 0.8764, 0.1264, 0.2225], ["Ge", 0.6236, 0.8736, 0.2225], ["Si", 0.8764, 0.6264, 0.2225], ["Si", 0.9986, 0.2486, 0.1772], ["Ge", 0.2514, 0.0014, 0.1772], ["Si", 0.9986, 0.7486, 0.1772], ["Ge", 0.2514, 0.5014, 0.1772], ["Si", 0.4986, 0.2486, 0.1772], ["Ge", 0.7514, 0.0014, 0.1772], ["Si", 0.4986, 0.7486, 0.1772], ["Ge", 0.7514, 0.5014, 0.1772], ["Si", 0.1236, 0.1264, 0.1329], ["Si", 0.3764, 0.3736, 0.1329], ["Si", 0.1236, 0.6264, 0.1329], ["Si", 0.3764, 0.8736, 0.1329], ["Si", 0.6236, 0.1264, 0.1329], ["Si", 0.8764, 0.3736, 0.1329], ["Si", 0.6236, 0.6264, 0.1329], ["Si", 0.8764, 0.8736, 0.1329], ["Si", 0.0007, 0.9953, 0.0897], ["Si", 0.2507, 0.2467, 0.0874], ["Si", 0.0003, 0.4998, 0.0872], ["Si", 0.2493, 0.7511, 0.0882], ["Si", 0.4982, 0.0001, 0.0877], ["Si", 0.7507, 0.247, 0.0894], ["Si", 0.4968, 0.5027, 0.0916], ["Si", 0.7553, 0.7454, 0.0893], ["Ge", 0.1074, 0.3565, 0.0412], ["Si", 0.3783, 0.125, 0.0407], ["Ge", 0.11, 0.8596, 0.0425], ["Si", 0.3769, 0.6226, 0.0455], ["Ge", 0.6168, 0.373, 0.0488], ["Si", 0.8687, 0.1138, 0.0462], ["Ge", 0.6158, 0.858, 0.0458], ["Si", 0.8843, 0.6312, 0.0416], ["Si", 0.9924, 0.2067, 0.9959], ["Ge", 0.2182, 0.0167, 0.0008], ["Si", 0.9726, 0.7546, 0.9846], ["Ge", 0.2682, 0.4691, 0.0052], ["Si", 0.4971, 0.2656, 0.999], ["Ge", 0.7646, 0.9584, 0.0011], ["Si", 0.5151, 0.7184, 0.9989], ["Ge", 0.7269, 0.5177, 0.0058], ["O", 0.5691, 0.483, 0.7036], ["O", 0.5549, 0.3984, 0.5754], ["O", 0.5158, 0.126, 0.811], ["O", 0.108, 0.1265, 0.98], ["O", 0.0379, 0.0232, 0.4921], ["O", 0.8665, 0.7777, 0.7869], ["Ti", 0.7573, 0.389, 0.8331], ["O", 0.3496, 0.5365, 0.7248], ["O", 0.8259, 0.2375, 0.8115], ["O", 0.5087, 0.5626, 0.8175], ["O", 0.2367, 0.7759, 0.711], ["Zr", 0.3638, 0.8665, 0.9106], ["O", 0.683, 0.2773, 0.4896], ["O", 0.4832, 0.5963, 0.6287], ["O", 0.9182, 0.6468, 0.5732], ["O", 0.9505, 0.9811, 0.5885], ["O", 0.4741, 0.7285, 0.8724], ["O", 0.7037, 0.8313, 0.8591], ["O", 0.8326, 0.1514, 0.6452], ["Ti", 0.7345, 0.49, 0.7004], ["O", 0.7198, 0.5916, 0.7522], ["Ti", 0.7951, 0.7501, 0.5417], ["O", 0.2152, 0.514, 0.8163], ["O", 0.909, 0.6782, 0.9408], ["O", 0.7499, 0.7145, 0.4875], ["O", 0.6976, 0.8927, 0.7302], ["O", 0.6873, 0.9444, 0.9487], ["O", 0.0707, 0.2104, 0.8155], ["O", 0.8951, 0.238, 0.9577], ["O", 0.5938, 0.7608, 0.7915], ["Ti", 0.403, 0.1254, 0.8592], ["O", 0.0393, 0.5586, 0.8821], ["Ti", 0.2838, 0.3809, 0.694], ["O", 0.4976, 0.9908, 0.8876], ["Zr", 0.0665, 0.3855, 0.8434], ["Ti", 0.5703, 0.9024, 0.6966], ["O", 0.2549, 0.0354, 0.7568], ["Ti", 0.4768, 0.1618, 0.634], ["O", 0.251, 0.7252, 0.8821], ["O", 0.342, 0.6964, 0.7842], ["Ti", 0.5987, 0.0227, 0.5445], ["Ti", 0.1443, 0.4373, 0.6108], ["O", 0.2708, 0.0141, 0.8595], ["O", 0.4022, 0.3364, 0.6472], ["Ti", 0.9326, 0.1512, 0.7774], ["O", 0.2384, 0.5264, 0.6513], ["Ti", 0.311, 0.9354, 0.5896], ["O", 0.8002, 0.3398, 0.7019], ["Ti", 0.4069, 0.136, 0.7597], ["O", 0.0043, 0.2306, 0.7342], ["Zr", 0.3435, 0.669, 0.6678], ["O", 0.5189, 0.1379, 0.58], ["Ti", 0.8374, 0.5194, 0.5955], ["O", 0.3569, 0.7963, 0.6226], ["O", 0.6058, 0.2311, 0.9643], ["O", 0.5508, 0.0295, 0.4888], ["Ti", 0.0556, 0.9414, 0.5456], ["O", 0.0068, 0.9992, 0.7921], ["O", 0.3077, 0.188, 0.8106], ["O", 0.9126, 0.4768, 0.7989], ["O", 0.2262, 0.4953, 0.951], ["O", 0.3889, 0.3561, 0.9784], ["O", 0.3995, 0.2368, 0.8993], ["Ti", 0.8923, 0.6066, 0.7654], ["O", 0.4569, 0.908, 0.5623], ["Ti", 0.0319, 0.8304, 0.805], ["O", 0.1563, 0.5539, 0.5719], ["Zr", 0.5199, 0.6064, 0.7533], ["Ti", 0.7159, 0.1797, 0.6852], ["O", 0.2088, 0.2358, 0.4885], ["O", 0.1938, 0.8675, 0.7992], ["O", 0.3767, 0.492, 0.8826], ["Ti", 0.3597, 0.6145, 0.8463], ["O", 0.1741, 0.332, 0.8882], ["O", 0.9112, 0.5459, 0.7102], ["Ti", 0.6644, 0.1797, 0.7841], ["O", 0.5649, 0.5053, 0.4882], ["O", 0.5654, 0.1839, 0.7358], ["O", 0.8979, 0.8827, 0.9827], ["O", 0.3744, 0.884, 0.4593], ["Ti", 0.2067, 0.5832, 0.7639], ["O", 0.6138, 0.824, 0.6455], ["Ti", 0.7416, 0.2604, 0.9299], ["O", 0.8672, 0.3903, 0.4553], ["Zr", 0.549, 0.757, 0.5946], ["O", 0.6416, 0.3485, 0.795], ["O", 0.7424, 0.5722, 0.857], ["O", 0.6826, 0.8708, 0.5572], ["O", 0.3773, 0.3823, 0.4574], ["O", 0.0614, 0.6743, 0.7725], ["O", 0.9082, 0.3743, 0.8753], ["Ti", 0.6468, 0.4041, 0.5258], ["O", 0.7257, 0.0219, 0.8094], ["Ti", 0.3108, 0.8562, 0.753], ["O", 0.2127, 0.3152, 0.5782], ["O", 0.6828, 0.3491, 0.8831], ["Ti", 0.0909, 0.7062, 0.9017], ["O", 0.7972, 0.4273, 0.5505], ["O", 0.3369, 0.2614, 0.7278], ["O", 0.7221, 0.5097, 0.641], ["Ti", 0.1501, 0.2062, 0.5425], ["O", 0.5872, 0.058, 0.6668], ["O", 0.2762, 0.9676, 0.9499], ["Zr", 0.8592, 0.5348, 0.9066], ["O", 0.1492, 0.3186, 0.6645], ["O", 0.6172, 0.2788, 0.6498], ["O", 0.0194, 0.5523, 0.4873], ["Ti", 0.3081, 0.3796, 0.917], ["Ti", 0.5427, 0.4316, 0.6324], ["O", 0.6899, 0.6448, 0.5721], ["O", 0.1715, 0.8325, 0.5664], ["O", 0.9619, 0.8114, 0.5248], ["Ti", 0.7249, 0.872, 0.7898], ["Ti", 0.669, 0.9769, 0.8938], ["O", 0.2184, 0.7194, 0.4873], ["O", 0.3507, 0.0481, 0.6319], ["O", 0.2015, 0.054, 0.5598], ["O", 0.1388, 0.4543, 0.7319], ["O", 0.1055, 0.7567, 0.9577], ["Zr", 0.0906, 0.6691, 0.5294], ["O", 0.4492, 0.7833, 0.9583], ["O", 0.02, 0.8112, 0.8617], ["O", 0.9892, 0.2144, 0.559], ["O", 0.6185, 0.623, 0.9816], ["O", 0.4469, 0.963, 0.7372], ["Ti", 0.6155, 0.69, 0.8459], ["Ti", 0.8739, 0.1254, 0.5877], ["O", 0.9732, 0.4422, 0.6266], ["O", 0.8682, 0.891, 0.4508], ["O", 0.7879, 0.1309, 0.7392], ["O", 0.7415, 0.1222, 0.8956], ["Zr", 0.9968, 0.3744, 0.6968], ["Ti", 0.1821, 0.0669, 0.8102], ["O", 0.7757, 0.447, 0.9553], ["O", 0.4792, 0.7444, 0.7105], ["O", 0.7441, 0.1021, 0.5536]]}, "definitions": "The barrier for holes is the channel's valence edge less the insulator's, and that for electrons is the insulator's conduction edge less the channel's. By our own rule, the glass's valence edge passes over one filled level for every 20 anions, which in oxides usually puts it 0.2 to 0.7 eV under the highest, and with nitrogen can put it further. Its conduction edge passes over up to as many empty levels that are spread over fewer than ten atoms.", "run_times": ["r²SCAN and HSE06 on the channel's crystal in our DFT code (8 atoms): 120 s on 16 vCPUs (Intel Xeon).", "melt, quench and vibrations of the glass with PET-MAD, 6 runs (105 atoms): 916 to 2,461 s each on 4 vCPUs (AMD EPYC, Intel Xeon).", "r²SCAN relaxation of the glass in our DFT code, 6 runs (105 atoms): 199 to 940 s each on 16 vCPUs (AMD EPYC, Intel Xeon).", "levels of the glass in our DFT code, once with HSE06 and twice with dielectric-dependent PBE0, 6 runs (105 atoms): 274 to 733 s each on 16 vCPUs (AMD EPYC, Intel Xeon).", "melt and quench of the insulator on the channel with PET-MAD, 10 runs (224 atoms): 690 to 1,051 s each on 16 vCPUs (AMD EPYC, Intel Xeon).", "r²SCAN relaxation of the stack in our DFT code, 10 runs (224 atoms): 220 to 467 s each on 16 vCPUs (AMD EPYC, Intel Xeon)."]}